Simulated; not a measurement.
{"formula": "MgCu2Ga3", "space_group": "Immm", "property": "orbital make-up of the electronic states", "method": {"name": "r²SCAN, with Löwdin's projections of the states", "program": "our DFT code", "known_error": "In our tests on 61 crystals, our DFT code and VASP agreed within 0.05 eV on a centre and 1 point on a share nine times in ten, but another choice of orbitals often changes a share by 10 to 60% of itself, and typically moves a centre by 0.1 eV, or by 0.3 for an early metal's d and 0.7 for a metal's p."}, "notes": ["Our DFT code projects the states on free atoms' orbitals, made orthogonal by Löwdin's method, and our own script averages over energy, so counts and shares are approximate.", "A shell's centre is the mean energy of the middle 80% of its filled states, over all its element's atoms, and its marks are the means around their 10% and 90% points. Its count includes its share of the bonds, so a formally empty shell has one too.", "Energies are from the Fermi level, and states are counted down to −12 eV, or −17 for Ga 4s and Ga 4p. A shell may have gaps between its marks, so its centre is a mean and needn't be a level. Weight in a distant band can pull a mark far out, and the centre too.", "Densities of states are of both spins, and are converged to about 5%, except beside narrow peaks and in dips. Those at the Fermi level are averaged over about 0.1 eV, so beside a steep edge they take in its tail.", "The rest of the states lies in shells that aren't named, such as most elements' outer s, or in no orbital, as between the atoms. Most metals' empty p shells aren't projected on, so their neighbours' counts and shares take in part of that weight."], "structure": {"cell": {"a": 3.887, "b": 7.866, "c": 12.186}, "sites": [["Mg", "4i", 0, 0, 0.376], ["Cu", "4g", 0, 0.3445, 0], ["Cu", "4j", 0.5, 0, 0.203], ["Ga", "4h", 0, 0.3416, 0.5], ["Ga", "8l", 0, 0.2087, 0.1777]], "relaxed_in": "r²SCAN", "starting_structure": "a calculated one from the Alexandria database"}, "values": {"filled_shells": {"Cu 3d": {"electrons_per_atom": 9.7, "centre_eV": -3.68, "lower_mark_eV": -4.5, "upper_mark_eV": -2.7}, "Ga 4s": {"electrons_per_atom": 1.2, "centre_eV": -6.44, "lower_mark_eV": -10.0, "upper_mark_eV": -1.5}, "Ga 4p": {"electrons_per_atom": 2.4, "centre_eV": -3.75, "lower_mark_eV": -8.3, "upper_mark_eV": -0.7}}, "states_at_the_fermi_level_per_eV_per_atom": 0.28, "mean_states_per_eV_per_atom_in_ranges_from_the_fermi_level": {"−1.5 to 0 eV": 0.34, "−0.3 to 0 eV": 0.28, "0 to 0.3 eV": 0.27, "0 to 1.5 eV": 0.26}, "shares_at_the_fermi_level_percent": {"Ga 4p": 58, "Ga 4s": 12, "Cu 3d": 10, "the rest": 20}, "states_at_the_fermi_level_per_eV_per_atom_of_its_element": {"Cu 3d": 0.081, "Ga 4s": 0.07, "Ga 4p": 0.33}}, "ground_state": {"method": "r²SCAN", "program": "our DFT code", "energy_above_hull_meV_per_atom": 57, "magnetic_order": "none"}, "notes_on_the_results": {"notes": ["Within 1.5 eV of the Fermi level the density of states, per eV and atom and averaged over about 0.1 eV, is highest (0.39) at −1.10 eV. Within 1.5 eV of the Fermi level it is lowest (0.23) at +0.85 eV."]}, "run_times": {"this_property": ["Our DFT code, r²SCAN single point with density of states (12 atoms, 10×10×10 k-mesh, 19×19×19 k-mesh for the density of states): 1.8 min on 16 vCPUs (AMD EPYC)."]}}